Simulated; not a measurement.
{"formula": "BaCu2Ge2O7", "space_group": "Pnma", "property": "altermagnetism and spin splitting", "method": {"name": "r²SCAN+U (U = 3 eV on Cu)", "program": "dft", "known_error": "Its classing of a given order agreed with a second analysis for all 137 antiferromagnets in our tests, and r²SCAN overstated the largest splitting by 40% in the one metal that we set against photoemission (Yang et al., arXiv:2405.12575)."}, "notes": ["These values belong to the calculated collinear order, which may well not be the real one, and another order would have others.", "A mean splitting is over a k-mesh with points where symmetry allows no splitting, which in our tests made it typically 5% too low, and can hide most of a small one.", "The remaining notes are on the crystal's structure and ground state.", "In our tests on ten oxides and oxychlorides of divalent Cu, the gap in r²SCAN with a U missed measured ones by 0.4 eV on average, and was from 1.0 too narrow to 0.4 too wide.", "r²SCAN+U can choose the wrong magnetic order, or give one to a crystal that really has none."], "caution": "Some of these results are doubtful; see the notes after them.", "values": {"is_altermagnet": true, "largest_spin_moment_within_a_sphere_μB": 0.68, "wave_type": "d", "mean_splitting_in_the_top_1_eV_of_filled_states_eV": 0.004, "mean_splitting_in_the_bottom_1_eV_of_empty_states_eV": 0.002, "largest_splitting_in_those_filled_states_eV": 0.055, "is_clearly_below_other_sorts_of_order": false, "best_other_order_less_best_altermagnet_meV_per_magnetic_atom": 0.2}, "structure": {"cell": {"a": 7.064, "b": 13.4, "c": 7.055}, "sites": [["Ba", "4c", 0.0201, 0.25, 0.0512], ["Cu", "8d", 0.2171, 0.5048, 0.7967], ["Ge", "8d", 0.0085, 0.1303, 0.5268], ["O", "4c", 0.3976, 0.25, 0.9968], ["O", "8d", 0.0731, 0.1152, 0.7627], ["O", "8d", 0.1776, 0.5479, 0.5346], ["O", "8d", 0.1882, 0.1352, 0.3563]], "relaxed_in": "r²SCAN+U (U = 3 eV on Cu)", "starting_structure": "a measured one from the Crystallography Open Database"}, "ground_state": {"method": "r²SCAN+U", "program": "dft", "energy_above_hull_meV_per_atom": 0, "magnetic_order": "antiferromagnetic"}, "notes_on_the_results": {"notes": ["In the calculated order, spins are opposed in all of the Cu–Cu pairs at 3.56 Å and in all at 3.59 Å. The real crystal's pattern can be another.", "It is an altermagnet, of d-wave type. No translation or inversion takes one spin's atoms to the other's, but a twofold screw rotation does. So the two spins' bands are split, with a sign that changes across two surfaces through Γ. Of the orders that were searched, the best that isn't an altermagnet lies within 0.5 meV per Cu of it, which is too close to rank. That compares the best order of each sort on the structure and k-points of the search's rougher runs, and so leaves out what each gains by relaxing. An order that alternates from cell to cell is no altermagnet. For each of the 7 distinct ways to double the cell, the one that is most like this order was also run, with no atom moved from this order's own relaxed structure. The lowest of those, which alternates across the (100) planes, lies within 0.5 meV per Cu of it, which is too close to rank. The energy that is given for the best other order counts the lowest of the doubled cells too.", "The splittings leave out spin–orbit coupling, and are between each band and the same band of the other spin at its k-point. The largest splitting found in the top 1 eV of the filled states is 0.055 eV, between −0.15 and −0.10 eV from the valence top, at a point near k = (0, 0.25, 0.33). Bands are paired in order of energy, which understates a splitting where they cross. Here k is in the reciprocal axes of the conventional cell."]}, "run_times": {"this_property": ["r²SCAN+U single point, 8 runs (spin-polarised): from 39 s (48 atoms, 32 k-points) to 2.3 min (96 atoms, 16 k-points) on 16 vCPUs (AMD EPYC), summing to 12 min."]}}